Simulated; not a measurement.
{"formula": "Zn4Ga", "space_group": "R-3m", "property": "relaxed structure and formation energy", "method": {"name": "r²SCAN", "program": "dft", "known_error": "On alloys and other crystals with few anions or none in our tests, it missed measured formation enthalpies by 0.05 eV per atom and volumes by 1.5% on average. Its competing phases and elements may have used any of our builds. Put on one zero, their energies agreed within 0.13 meV per atom in nine of ten, but about one magnetic run in fifty ended in another state."}, "notes": ["A learned potential took the relaxation's first steps, and DFT finished it. No distortion of lower symmetry was looked for, except any that an order of spins or orbitals brings, so the crystal may be unstable against one.", "The hull is built from a list of measured and predicted phases of these elements, in the same method. Most of those were relaxed by a learned potential and then loosely by DFT, which in a few left the potential's cell as it was.", "The states at the Fermi level are averaged over about 0.1 eV.", "A label such as Zn1 counts that element's sites, in the structure's order.", "The formation energy is relative to hcp Zn and α-Ga.", "Our list of phases has no other structure of this formula, so none was compared."], "caution": "Some of these results are doubtful; see the notes after them.", "values": {"formation_energy_eV_per_atom": 0.058, "energy_above_hull_meV_per_atom": 58, "cohesive_energy_eV_per_atom": 1.69, "band_gap_eV": 0.0, "states_at_fermi_level_per_eV_per_atom": 0.29, "unenhanced_sommerfeld_coefficient_mJ_per_K2_per_mol_of_atoms": 0.67, "density_g_per_cm3": 7.31, "volume_Å3_per_atom": 15.05, "magnetic_order": "none", "dimensions_of_bonding": 3, "is_polar": false, "nearest_neighbours_Å": {"Zn–Zn": 2.65, "Zn–Ga": 2.72}, "neighbours": {"Zn1": "12 Zn (6 at 2.65 and 6 at 2.88 Å) [cuboctahedron]", "Zn2": "9 Zn (3 at 2.65 and 6 at 2.88 Å) and 3 Ga at 2.72 Å [cuboctahedron]", "Ga": "6 Zn at 2.72 Å and 6 Ga at 2.88 Å [cuboctahedron]"}, "lowest_mixture_of_other_formulas": [{"formula": "Zn", "share_of_atoms": 0.8}, {"formula": "Ga", "share_of_atoms": 0.2}], "energy_above_that_mixture_meV_per_atom": 58}, "structure": {"cell": {"a": 2.876, "c": 31.519}, "sites": [["Zn", "6c", 0, 0, 0.1995], ["Zn", "6c", 0, 0, 0.4018], ["Ga", "3a", 0, 0, 0]], "relaxed_in": "r²SCAN", "before_relaxation": {"source": "a calculated one from the Alexandria database", "space_group": "R-3m", "cell": {"a": 2.834, "c": 33.972}, "sites": [["Zn", "6c", 0, 0, 0.1997], ["Zn", "6c", 0, 0, 0.4015], ["Ga", "3a", 0, 0, 0]]}}, "notes_on_the_results": {"notes": ["In a separate calculation of its elastic constants at 0 K, a strain lowered the structure's energy, so it came out mechanically unstable. These values are for it undistorted.", "No lower state came from starting with parallel spins."]}, "run_times": {"relaxation_and_ground_state": ["The learned potential PET-MAD, first guess at the structure, which DFT may not use (5 atoms): 12 s on 4 vCPUs (AMD EPYC).", "r²SCAN single point, 5 runs (5 atoms): from 5 s (128 k-points, spin-polarised) to 8 s (1,352 k-points) on 4 vCPUs (AMD EPYC), summing to 31 s.", "r²SCAN relaxation (5 atoms, 675 k-points, 9 steps): 12 s on 4 vCPUs (AMD EPYC).", "r²SCAN relaxation (5 atoms, 1,352 k-points, 6 steps): 10 s on 16 vCPUs (AMD EPYC).", "r²SCAN single point with band energies (5 atoms, 675 k-points, bands at 315 k-points): 14 s on 4 vCPUs (AMD EPYC).", "Together these used 7.3 vCPU-minutes."]}}